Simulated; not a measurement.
{"material": "amorphous C₈₃H₁₁Si₆ at 2.085 g/cm³", "family": "covalent amorphous films", "design": {"base": "C", "second": "H", "second_percent": 11, "third": "Si", "third_percent": 6, "fourth": null, "fourth_percent": 0, "packing": 68}, "nominal_atomic_percent": {"C": 83.0, "H": 11.0, "Si": 6.0}, "method": "One cell of this glass, which learned potentials quenched from the melt and DFT then relaxed. One cell's values scatter about the glass's. Springs hindered gas molecules from forming while it was hot, and where there is Si they also hinder any O from bonding to C or H. The density is an input. So fast a quench leaves far more dangling bonds than a real film has, and the composition may really crystallise or unmix. VASP then calculated the cells in r²SCAN+rVV10 at one k-point, without spin. A cell counts as relaxed if no force is over 0.15 eV/Å. A learned potential proposes how the ions follow a strain or a field, and directions in which it slides are pinned. That can leave one cell's modulus a fifth too high. The moduli are Voigt's averages, an upper bound. Neighbours are counted within 0.4 Å of the sum of their covalent radii but not across four-membered rings, and their means are over the atoms other than hydrogen. The mean bond length averages each kind of bond's median, and leaves out bonds to hydrogen. The formation energy is from the elements' crystals and molecules, whose runs had their own cutoff and k-meshes, with no correction. The electrons' responses are plain r²SCAN's. The spectrum is of independent electrons on a finer mesh, with the empty bands raised by HSE06's shift. The index is at 633 nm, from ε∞ in a finite field, with that spectrum's dispersion. A defect's absorption can pull a cell's index below √ε∞.", "check_against_measurements": {"summary": "Against measurements on deposited films, at their measured densities, this method's mean error, and its root-mean-square error in a change, were: Young's modulus 15% high and 31% (9 cases, and 4 with no value); index 31% high and 76% (10 cases, and 7 with no value); dielectric constant κ 4% low and 23% (13 cases, and 1 with no value). Over amorphous materials of all sorts, they were 1% high and 2% for 50 bond lengths, and 1% high and 13% for 53 coordination numbers. The index did no better than predicting no change. No formation energy or thermal conductivity was compared.", "properties": {"Young's modulus": {"bar": "missed, with an error in a change of 31%, against a bar of 22% and 143% for predicting no change", "least_change_taken_as_resolved": "37%"}, "dielectric constant κ": {"bar": "missed, with an error in a change of 23%, against a bar of 15% and 40% for predicting no change", "least_change_taken_as_resolved": "27%"}, "mean bond length": {"bar": "missed, with an error in a change of 2.7% among films, against a bar of 2% and 22% for predicting no change", "least_change_taken_as_resolved": "4%"}, "mean coordination number": {"bar": "missed, with an error in a change of 13% (15% among films), against a bar of 10% and 69% for predicting no change", "least_change_taken_as_resolved": "17%"}}, "failed": {"refractive index": "an error in a change of 76%, against a bar of 3.5% and 18% for predicting no change"}}, "atoms_in_the_cell": {"C": 89, "H": 12, "Si": 6}, "density_g_per_cm3": 2.085, "youngs_modulus_gpa": 191.163, "mean_coordination": 3.137, "mean_bond_length_angstrom": 1.501, "formation_energy_ev_per_atom": 0.452, "pressure_gpa": 1.112, "bulk_modulus_gpa": 136.672, "shear_modulus_gpa": 75.446, "hse06_gap_between_levels_at_gamma_ev": 0.509, "failures": ["It gave no response to a field. Its gap in r²SCAN is under 0.25 eV, which is too narrow for a finite field."], "structure_from_the_learned_potential": {"cubic_cell_side_angstrom": 9.984, "positions_angstrom": {"C": [[9.965, 8.407, 6.377], [3.001, 9.465, 3.334], [7.306, 7.603, 7.743], [9.39, 5.885, 6.198], [3.443, 9.941, 5.743], [3.075, 5.969, 2.484], [9.614, 3.749, 8.569], [6.559, 0.026, 7.602], [6.377, 2.064, 1.787], [0.669, 5.45, 5.792], [3.292, 8.047, 7.47], [3.166, 7.563, 4.933], [9.291, 1.951, 2.931], [9.868, 2.592, 5.25], [2.69, 2.634, 3.161], [3.146, 7.889, 9.935], [3.71, 0.118, 8.954], [3.044, 6.584, 9.288], [9.261, 9.63, 3.088], [6.458, 5.835, 9.064], [9.944, 7.843, 8.998], [6.612, 9.919, 6.18], [1.62, 3.952, 6.943], [9.106, 7.222, 6.127], [7.117, 1.354, 0.736], [7.057, 5.413, 4.165], [3.418, 1.005, 9.967], [0.173, 3.412, 1.13], [9.472, 8.471, 0.227], [9.724, 5.665, 0.171], [8.277, 0.623, 1.03], [0.164, 2.084, 6.61], [6.516, 1.888, 3.208], [8.56, 5.59, 2.394], [5.36, 2.786, 1.268], [7.158, 8.514, 4.267], [8.041, 7.637, 3.536], [3.32, 8.545, 6.077], [3.054, 7.339, 2.424], [6.428, 1.675, 9.51], [7.3, 4.126, 3.721], [0.606, 3.208, 7.543], [9.116, 9.833, 0.125], [6.255, 9.322, 3.404], [8.349, 4.207, 2.662], [9.678, 0.602, 9.109], [3.053, 8.098, 3.634], [2.933, 5.335, 3.749], [9.244, 7.707, 1.42], [2.415, 3.976, 3.785], [6.625, 1.312, 8.154], [1.354, 2.668, 0.978], [4.228, 5.818, 9.426], [3.082, 8.278, 1.284], [3.768, 1.104, 6.629], [3.796, 8.67, 8.819], [5.279, 8.075, 8.919], [7.854, 7.831, 6.483], [9.962, 9.697, 5.697], [0.217, 0.727, 6.742], [3.067, 6.127, 4.969], [3.01, 9.629, 1.907], [5.366, 6.695, 9.357], [3.911, 2.174, 9.141], [6.371, 0.969, 5.28], [9.234, 6.285, 1.373], [2.946, 0.902, 1.294], [0.255, 0.038, 7.992], [9.663, 0.179, 4.395], [6.647, 2.948, 4.12], [7.426, 6.243, 8.202], [9.651, 1.615, 4.216], [2.84, 6.803, 7.841], [3.343, 1.833, 4.129], [7.84, 6.289, 3.398], [0.204, 8.643, 7.811], [6.214, 2.447, 5.465], [9.867, 4.292, 9.968], [0.087, 6.468, 9.057], [7.156, 8.725, 5.607], [6.353, 0.705, 3.904], [3.235, 0.423, 4.35], [3.909, 1.125, 7.982], [6.375, 8.613, 8.235], [5.314, 2.641, 9.788], [8.963, 0.735, 2.274], [9.265, 3.247, 2.265], [2.289, 2.112, 1.882], [8.908, 8.309, 2.675]], "H": [[4.685, 3.392, 1.849], [1.57, 2.449, 9.921], [8.887, 2.953, 8.741], [9.515, 1.652, 9.135], [4.047, 3.906, 6.026], [0.538, 5.965, 8.226], [6.327, 5.71, 4.903], [3.234, 3.02, 8.99], [9.006, 3.29, 5.277], [6.502, 9.221, 2.349], [3.005, 5.363, 1.592], [5.236, 8.944, 3.538]], "Si": [[8.377, 4.833, 7.405], [5.399, 4.309, 8.836], [6.672, 3.018, 7.174], [4.243, 2.533, 5.573], [2.306, 5.625, 6.588], [1.213, 3.852, 5.089]]}}, "structure_relaxed_by_dft": {"cubic_cell_side_angstrom": 9.984, "positions_angstrom": {"C": [[9.957, 8.4, 6.349], [3.01, 9.449, 3.368], [7.285, 7.585, 7.694], [9.388, 5.858, 6.225], [3.451, 9.929, 5.76], [3.114, 5.958, 2.496], [9.604, 3.717, 8.567], [6.546, 0.023, 7.587], [6.388, 2.118, 1.763], [0.672, 5.431, 5.855], [3.323, 8.044, 7.488], [3.216, 7.548, 4.963], [9.23, 1.983, 2.942], [9.856, 2.596, 5.262], [2.681, 2.619, 3.163], [3.167, 7.894, 9.956], [3.706, 0.117, 8.969], [3.064, 6.588, 9.294], [9.309, 9.654, 3.064], [6.46, 5.83, 9.083], [9.955, 7.824, 8.982], [6.591, 9.927, 6.16], [1.609, 3.957, 6.952], [9.098, 7.207, 6.109], [7.131, 1.408, 0.712], [7.033, 5.462, 4.165], [3.404, 0.995, 9.981], [0.153, 3.42, 1.147], [9.485, 8.47, 0.213], [9.683, 5.655, 0.167], [8.31, 0.661, 1.017], [0.163, 2.074, 6.611], [6.508, 1.934, 3.189], [8.545, 5.625, 2.398], [5.345, 2.819, 1.25], [7.245, 8.565, 4.249], [8.114, 7.664, 3.547], [3.363, 8.529, 6.093], [3.102, 7.332, 2.446], [6.422, 1.686, 9.501], [7.252, 4.175, 3.711], [0.591, 3.191, 7.552], [9.13, 9.83, 0.117], [6.339, 9.356, 3.365], [8.307, 4.241, 2.661], [9.682, 0.587, 9.089], [3.095, 8.082, 3.66], [2.951, 5.328, 3.749], [9.263, 7.718, 1.402], [2.414, 3.966, 3.792], [6.586, 1.315, 8.134], [1.295, 2.602, 1.005], [4.23, 5.805, 9.428], [3.12, 8.268, 1.31], [3.747, 1.097, 6.645], [3.84, 8.669, 8.847], [5.299, 8.076, 8.93], [7.845, 7.825, 6.442], [9.956, 9.689, 5.682], [0.215, 0.715, 6.733], [3.103, 6.104, 4.983], [3.021, 9.618, 1.928], [5.369, 6.695, 9.383], [3.88, 2.187, 9.159], [6.352, 0.984, 5.255], [9.215, 6.291, 1.366], [2.94, 0.881, 1.316], [0.261, 0.015, 7.972], [9.657, 0.191, 4.374], [6.616, 2.98, 4.112], [7.384, 6.233, 8.166], [9.626, 1.633, 4.214], [2.834, 6.812, 7.847], [3.328, 1.82, 4.135], [7.852, 6.326, 3.408], [0.211, 8.615, 7.787], [6.204, 2.467, 5.443], [9.844, 4.275, 9.976], [0.085, 6.448, 9.05], [7.176, 8.746, 5.591], [6.356, 0.74, 3.874], [3.227, 0.401, 4.376], [3.878, 1.126, 7.999], [6.386, 8.606, 8.211], [5.283, 2.642, 9.778], [8.984, 0.782, 2.245], [9.224, 3.287, 2.283], [2.25, 2.087, 1.899], [8.973, 8.324, 2.658]], "H": [[4.638, 3.39, 1.835], [1.474, 2.313, 9.952], [8.851, 2.944, 8.753], [9.492, 1.635, 9.089], [4.052, 3.911, 6.079], [0.539, 5.925, 8.23], [6.304, 5.764, 4.91], [3.203, 3.044, 9.033], [8.995, 3.292, 5.309], [6.597, 9.268, 2.309], [3.072, 5.348, 1.601], [5.339, 8.904, 3.487]], "Si": [[8.328, 4.82, 7.387], [5.401, 4.322, 8.839], [6.637, 3.017, 7.166], [4.206, 2.534, 5.579], [2.332, 5.624, 6.598], [1.248, 3.827, 5.121]]}}, "run_times": ["melt and quenches on learned NEPs in LAMMPS, and an anneal on PET-MAD-S 1.6, 6 runs (107 to 110 atoms): 4,160 to 6,914 s each on 4 vCPUs (AMD EPYC, Intel Xeon).", "r²SCAN+rVV10 relaxation in VASP, 4 runs (107 to 110 atoms): 334 to 653 s each on 16 vCPUs (AMD EPYC, Intel Xeon).", "a step, with no result, 3 runs: 50 to 84 s each on 16 vCPUs (AMD EPYC, Intel Xeon).", "r²SCAN+rVV10 elastic constants in VASP, 4 runs (107 to 110 atoms): 378 to 1,570 s each on 16 vCPUs (AMD EPYC, Intel Xeon).", "HSE06 levels in VASP, 3 runs (107 to 110 atoms): 84 to 105 s each on 16 vCPUs (AMD EPYC, Intel Xeon).", "r²SCAN optical spectrum in VASP, 3 runs (107 to 110 atoms): 372 to 535 s each on 16 vCPUs (AMD EPYC)."]}